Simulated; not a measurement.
{"formula": "CoNi3Si8", "space_group": "Pm-3m", "property": "core-level shift in X-ray photoemission", "of": {"line": "Si 2p", "reference": "silicon, in space group 227"}, "method": {"name": "r²SCAN without spin–orbit coupling, with a core electron lifted to the Fermi level on one atom in a supercell of 48 atoms, and the valence electrons relaxed (ΔSCF). Our own script subtracts the reference crystal's result", "program": "VASP 6.6.1, with our DFT code and pydefect 0.10.1 for a charged supercell's images", "known_error": "In our tests on 43 lines of metals it missed the measured shifts by 0.3 eV on average, and Pd's and Pt's in intermetallics were about 0.6 too high."}, "notes": ["The reference is counted from its valence band's top, so the shift is higher than it would be from its Fermi level, by up to its gap. The reference's hole is corrected for its periodic images, and that is subtracted with it.", "A positive shift is a higher binding energy than the reference's. The initial-state part is from the level's depth in the ground state, and the screening part is positive where the hole is screened less well than in the reference. Satellites, vibrations and surfaces are left out.", "The level's depth is from the crystal's own cell, and the screening part from two runs of the supercell with the same settings, with the hole and without. There the hole's atom is a species of its own, and the others may have softer PAW files.", "The reference was calculated at its measured structure."], "values": {"binding_energy_from_the_fermi_level_eV": 99.89, "binding_energy_shift_eV": 1.1, "initial_state_part_eV": 1.51, "screening_part_eV": -0.41, "counted_from": "the Fermi level", "reference_counted_from": "the valence band's top"}, "structure": {"cell": {"a": 5.351}, "sites": [["Co", "1a", 0, 0, 0], ["Ni", "3c", 0, 0.5, 0.5], ["Si", "8g", 0.2481, 0.2481, 0.2481]], "relaxed_in": "r²SCAN", "starting_structure": "an ordered model of a disordered alloy, made by putting other elements into a structure from the Materials Project or the Crystallography Open Database and relaxing it with the learned potential PET-OMat"}, "ground_state": {"method": "r²SCAN", "program": "our DFT code", "energy_above_hull_meV_per_atom": 0, "magnetic_order": "none"}, "run_times": {"this_property": ["Our DFT code, r²SCAN DFPT permittivity and Born charges with their ground state (2 atoms, 9×9×9 k-mesh, further k-points of its own for the field's response): 3 s on 4 vCPUs (AMD EPYC).", "pydefect, image-charge correction: 2 s on 4 vCPUs (AMD EPYC).", "Its runs, timed or not, include those on its reference."]}}